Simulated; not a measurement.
{"formula": "ZnFeRhO4", "space_group": "Imma", "property": "orbital make-up of the electronic states", "method": {"name": "r²SCAN+U (U = 2.5 eV on Fe), with Löwdin's projections of the states", "program": "our DFT code", "known_error": "In our tests on eleven compounds of Cr to Ni, VASP's U, which acts on other orbitals than our DFT code's, gave the d states 1 to 9 points more of the valence edge, in one made the lowest empty state another band's, and moved the d states' centre up by up to 0.4 eV and the anion's p down by up to 0.6 in the five where those were compared, while another choice of orbitals often changes a share by 10 to 60% of itself."}, "notes": ["Our DFT code projects the states on free atoms' orbitals, made orthogonal by Löwdin's method, and our own script averages over energy, so counts and shares are approximate.", "A shell's centre is the mean energy of the middle 80% of its filled states, over all its element's atoms, and its marks are the means around their 10% and 90% points. Its count includes its share of the bonds, so a formally empty shell has one too.", "What a shell has below the lowest energy that is counted, as in the 2s bands of N, O and F, is left out, so its count can be short.", "In our tests against measurement (in arXiv:1505.05245 and arXiv:2007.11150), r²SCAN put the d states of Zn and Cd 1.6 to 3.2 eV too high.", "Energies are from the valence-band top, and states are counted down to −12 eV, or −17 for Zn 3d. A shell may have gaps between its marks, so its centre is a mean and needn't be a level. Weight in a distant band can pull a mark far out, and the centre too.", "The U lowers the filled states of the shell that it acts on and raises the empty ones, so these figures depend on its size.", "The shares of the highest filled and the lowest empty state are means over any states that are degenerate with them. Those within 0.3 eV can differ, since a flatter band nearby can outweigh that state.", "The rest of the states lies in shells that aren't named, such as most elements' outer s, or in no orbital, as between the atoms. Most metals' empty p shells aren't projected on, so their neighbours' counts and shares take in part of that weight.", "The remaining notes are on the crystal's structure and ground state.", "In our tests on oxides, the gap in r²SCAN with a U missed measured ones by 0.5 eV on average, and was about as often too wide as too narrow.", "r²SCAN+U can choose the wrong magnetic order, or give one to a crystal that really has none."], "structure": {"cell": {"a": 5.958, "b": 6.068, "c": 8.411}, "sites": [["Zn", "4e", 0, 0.25, 0.6312], ["Fe", "4c", 0.25, 0.25, 0.25], ["Rh", "4a", 0, 0, 0], ["O", "8h", 0, 0.0227, 0.2439], ["O", "8i", 0.2309, 0.25, 0.0084]], "relaxed_in": "r²SCAN+U (U = 2.5 eV on Fe)", "starting_structure": "a calculated one, made by putting other elements into a structure from the Materials Project or the Crystallography Open Database and relaxing it with the learned potential PET-OMat"}, "values": {"filled_shells": {"Zn 3d": {"electrons_per_atom": 9.9, "centre_eV": -5.84, "lower_mark_eV": -6.9, "upper_mark_eV": -3.8}, "Fe 3d": {"electrons_per_atom": 5.7, "centre_eV": -6.85, "lower_mark_eV": -8.3, "upper_mark_eV": -3.0}, "Rh 4d": {"electrons_per_atom": 7.3, "centre_eV": -2.4, "lower_mark_eV": -6.5, "upper_mark_eV": -0.5}, "O 2p": {"electrons_per_atom": 5.1, "centre_eV": -4.51, "lower_mark_eV": -7.2, "upper_mark_eV": -1.7}}, "shares_within_0.3_eV_of_the_valence_band_top_percent": {"Rh 4d": 62, "O 2p": 34, "Fe 3d": 1, "Zn 3d": 1, "the rest": 2}, "shares_within_0.3_eV_of_the_conduction_band_bottom_percent": {"Fe 3d": 87, "O 2p": 5, "Rh 4d": 5, "the rest": 2}, "shares_of_the_highest_filled_state_percent": {"Rh 4d": 62, "O 2p": 36, "Zn 3d": 1, "the rest": 1}, "shares_of_the_lowest_empty_state_percent": {"Fe 3d": 90, "O 2p": 4, "Rh 4d": 1, "the rest": 5}}, "ground_state": {"method": "r²SCAN+U", "program": "our DFT code", "energy_above_hull_meV_per_atom": 0, "magnetic_order": "antiferromagnetic"}, "run_times": {"this_property": ["Our DFT code, r²SCAN+U single point with density of states (28 atoms, 75 k-points, 726-point k-mesh for the density of states, spin-polarised): 3.9 min on 16 vCPUs (AMD EPYC)."]}}